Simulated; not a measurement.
{"formula": "TiCu", "space_group": "P4/nmm", "property": "Raman spectrum", "method": {"name": "harmonic modes at Γ, from force constants by perturbation theory in r²SCAN", "program": "The DFT code, with our own scripts for the modes and their symmetries", "known_error": "In our tests on 8 metals, half of 23 measured Raman lines were met within 2.1%, but three were 13 to 15% off."}, "notes": ["The lines' areas aren't calculated.", "The k-points can move a metal's low modes far: in our tests a denser mesh raised one by half in one metal, and made a large imaginary one real in another."], "caution": "Some of these results are doubtful; see the notes after them.", "values": {"lines_allowed_by_symmetry": 4, "strongest_line_cm-1": null, "strongest_line_percent_of_area": null, "strongest_line_efficiency_1e-9_per_cm_per_sr": null, "total_efficiency_1e-9_per_cm_per_sr": null, "lines": [{"frequency_cm-1": 181, "symmetry": "Eg", "kinetic_energy_and_motion": "Cu 89%"}, {"frequency_cm-1": 189, "symmetry": "A1g", "kinetic_energy_and_motion": "Cu 99%"}, {"frequency_cm-1": 266, "symmetry": "Eg", "kinetic_energy_and_motion": "Ti 89%"}, {"frequency_cm-1": 314, "symmetry": "A1g", "kinetic_energy_and_motion": "Ti 99%"}], "optical_modes_by_where_symmetry_allows_them": {"Raman": "2A1g + 2Eg", "infrared": "A2u + Eu"}}, "structure": {"origin_choice": 2, "cell": {"a": 3.1, "c": 5.868}, "sites": [["Ti", "2c", 0.25, 0.25, 0.1459], ["Cu", "2c", 0.25, 0.25, 0.6092]], "relaxed_in": "r²SCAN", "starting_structure": "a measured one from the Crystallography Open Database"}, "ground_state": {"method": "r²SCAN", "program": "dft", "energy_above_hull_meV_per_atom": 0, "magnetic_order": "none"}, "notes_on_the_results": {"notes": ["In r²SCAN the crystal has no gap, so any laser would be in resonance.", "A separate calculation of its harmonic spectrum, by frozen waves, found no imaginary mode at its own wavevectors.", "The remaining notes are on the crystal's structure and ground state.", "Learned potentials relaxed some other structures of this formula and put them higher, and DFT didn't calculate them, so one may still be lower."]}, "run_times": {"this_property": ["r²SCAN DFPT Γ-point phonons with their ground state (4 atoms, 3,584 k-points): 3.5 min on 16 vCPUs (Intel Xeon)."]}}